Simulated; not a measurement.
{"formula": "Sc4PdC2", "space_group": "Cmcm", "property": "orbital make-up of the electronic states", "method": {"name": "r²SCAN, with Löwdin's projections of the states", "program": "our DFT code", "known_error": "In our tests on 61 crystals, our DFT code and VASP agreed within 0.05 eV on a centre and 1 point on a share nine times in ten, but another choice of orbitals often changes a share by 10 to 60% of itself, and typically moves a centre by 0.1 eV, or by 0.3 for an early metal's d and 0.7 for a metal's p."}, "notes": ["Our DFT code projects the states on free atoms' orbitals, made orthogonal by Löwdin's method, and our own script averages over energy, so counts and shares are approximate.", "A shell's centre is the mean energy of the middle 80% of its filled states, over all its element's atoms, and its marks are the means around their 10% and 90% points. Its count includes its share of the bonds, so a formally empty shell has one too.", "Energies are from the Fermi level, and states are counted down to −12 eV, or −17 for Sc 3d and C 2p. A shell may have gaps between its marks, so its centre is a mean and needn't be a level. Weight in a distant band can pull a mark far out, and the centre too.", "Densities of states are of both spins, and are converged to about 5%, except beside narrow peaks and in dips. Those at the Fermi level are averaged over about 0.1 eV, so beside a steep edge they take in its tail.", "The rest of the states lies in shells that aren't named, such as most elements' outer s, or in no orbital, as between the atoms. Most metals' empty p shells aren't projected on, so their neighbours' counts and shares take in part of that weight.", "The d shell of Sc is wide enough to take in part of the neighbours' states, so its weight in the filled states and at the Fermi level can be too high."], "caution": "The crystal's structure or ground state is in some doubt; see the notes after the results.", "values": {"filled_shells": {"Sc 3d": {"electrons_per_atom": 1.7, "centre_eV": -2.17, "lower_mark_eV": null, "upper_mark_eV": -0.3}, "Pd 4d": {"electrons_per_atom": 9.3, "centre_eV": -3.67, "lower_mark_eV": -4.1, "upper_mark_eV": -2.8}, "C 2p": {"electrons_per_atom": 3.5, "centre_eV": -2.07, "lower_mark_eV": -3.6, "upper_mark_eV": -1.2}}, "states_at_the_fermi_level_per_eV_per_atom": 0.64, "mean_states_per_eV_per_atom_in_ranges_from_the_fermi_level": {"−1.5 to 0 eV": 0.46, "−0.3 to 0 eV": 0.51, "0 to 0.3 eV": 0.68, "0 to 1.5 eV": 0.62}, "shares_at_the_fermi_level_percent": {"Sc 3d": 66, "C 2p": 8, "Pd 4d": 2, "the rest": 23}, "states_at_the_fermi_level_per_eV_per_atom_of_its_element": {"Sc 3d": 0.74, "Pd 4d": 0.11, "C 2p": 0.17}}, "structure": {"cell": {"a": 3.412, "b": 11.204, "c": 11.858}, "sites": [["Sc", "4a", 0, 0, 0], ["Sc", "4c", 0, 0.4305, 0.25], ["Sc", "8f", 0, 0.2627, 0.6038], ["Pd", "4c", 0, 0.1155, 0.25], ["C", "8f", 0, 0.3658, 0.0631]], "relaxed_in": "r²SCAN", "starting_structure": "a calculated one from the Alexandria database"}, "ground_state": {"method": "r²SCAN", "program": "our DFT code", "energy_above_hull_meV_per_atom": 75, "magnetic_order": "ferromagnetic", "kind_of_order_is_decided_in_this_method": false}, "notes_on_the_results": {"notes": ["Part of Sc 3d lies far down, among the s bands, which pull its lower mark down to −6.3 eV, so that isn't given as a value.", "Within 1.5 eV of the Fermi level the density of states, per eV and atom and averaged over about 0.1 eV, is highest (1.02) at −1.40 eV. Within 1.5 eV of the Fermi level it is lowest (0.19) at −0.75 eV.", "The remaining notes are on the crystal's structure and ground state.", "The magnetic order is undecided, since the lowest states are too close to rank with confidence. DFT often gives a metal weak moments that the real one lacks, so this one's may not be real."]}, "run_times": {"this_property": ["Our DFT code, r²SCAN single point with density of states (14 atoms, 363 k-points, 2,400-point k-mesh for the density of states, spin-polarised): 2.4 min on 16 vCPUs (Intel Xeon)."]}}